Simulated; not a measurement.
{"what": "the F 1s, Ga 2p and O 1s XPS lines at a defect", "defect": "a dangling bond on Ga, backed by three N", "passivant": "F", "place": "0.7 Å into the GaN from interface 1, the Ga face, (0001), of GaN under SiO₂", "stack": "SiO₂ on the polar faces of GaN", "series": ["XPS lines: one dangling bond's passivants (at H155, a dangling bond on Ga, backed by three N) in a stack of SiO₂ on the polar faces of GaN, by the passivant", "XPS lines: F on the dangling bonds in a stack of SiO₂ on the polar faces of GaN"], "model": "The clean cell has 266 atoms and is 11.5 × 11.5 Å in the plane. It repeats 12 Å of GaN and 13 Å of amorphous SiO₂, with no vacuum. In the plane the GaN has r²SCAN's lattice constant (a = 3.184 Å). The film is one small, fully bonded network of about 2.3 g/cm³, which stands in for the glass. Interface 1 has 12 Ga–O bonds to the film. Interface 2 has seven N–Si and four N–Ga bonds to the film, with four Ga atoms in the film beside it. Both faces' bonding was chosen by counting electrons, to fill every bond and to offset the crystal's polarisation. The cell has one threefold Ga atom and three threefold O atoms. The cell is one of 48 networks that were annealed by switching bonds under a model of springs, with six H atoms on chosen sorts of site. The learned potential PET-MAD relaxed the lowest, and r²SCAN chose among eight for a low energy, a clean gap, a small field in the channel and a usual density. The cell was aged until 47 anneals and pushes with PET-MAD proposed nothing that r²SCAN put 0.01 eV lower. r²SCAN then relaxed its atoms and its period. A real interface has many local structures, and this is only one.", "method": "XPS binding energies by ΔSCF in VASP 6.6.1, with plane waves to 420 eV and PAW potentials, in the screened hybrid HSE06, the meta-GGA r²SCAN and the GGA PBEsol, each self-consistent. A binding energy is the total energy with one core electron taken from one atom, less the ground state's, with the atoms held. The valence electrons relax about the hole. The hole is spherical and has no spin, and the other core electrons are frozen, so there are no multiplets, spin–orbit splittings, satellites or widths. The structures were relaxed beforehand in our DFT code's HSE06. The runs have the one k-point (¼, ¼, ¼). The electron leaves the cell, and the hole's periodic images are removed by this study's own solution of Komsa and Pasquarello's model, with the layers' calculated optical permittivities. That leaves a lone hole at its nearest interface, with the thick layer on each side going on for ever, and with any layer of under 8.5 Å between them as it is. No layer has free carriers. The defect has the lowest form that a search found near its site, from starts that were built by rule or proposed by learned potentials. It's named as it was built, and its bonds show what it became. Only a few of the added and near atoms have a hole. Most near ones were picked for a bond to an added atom or for the largest change of their potential in our DFT code, so they aren't typical. Each charge has the spin that a search for lower electronic states found in our DFT code, and keeps it with the hole. Of the charges that stayed at the defect, those given are up to three that HSE06 has lowest as the Fermi level crosses the gap of GaN, with the one at its top, and the neutral one of a bare O vacancy. None under −4 was tried, and those over +4 only for some impurities and added protons. The defect's own images are removed by that model too, with static permittivities, and its cell is lined up with the clean stack at the far atoms. The PAW files are F, Ga_d, H, N, O and Si_GW. VASP's warning from BRMIX comes once, as a charged cell's run starts from neutral atoms' densities, and is harmless there. Where mixing didn't settle, a run went on by direct minimisation, and any error from FEXCP is that first try's.", "known_errors": "Against measurements, this study's HSE06 values (r²SCAN's at metals) were off on average by 0.32 eV (28.4%) in 55 shifts of atoms at interfaces or defects (with the right sign in 50 of the 51 of 0.3 eV or more), 0.33 eV (12.1%) in 16 shifts between layers (with the right sign in 16 of the 16 of 0.3 eV or more) and 0.42 eV (42% of a typical shift of 1 eV) in 38 lines counted from another element's or from a metal's Fermi level. Our marks are 25% with nine right signs in ten for each of the first two groups, and 0.5 eV for the third. By those, the first misses. Without GeO₂'s values, whose miss led us to change Ge's PAW file, the first group was 0.29 eV (26.6%) off, and the first misses. 49 more measured values have no calculated one. A measured peak's assignment to a bonding is itself often inferred, and some were measured on another shell, as Ga's and Ge's 3d. Of the shifts in the first two groups, Ga's 6 were 0.39 eV (55%) off, too small; O's 12 were 0.50 eV (32.1%) off. As a test of the frozen core, HSE06's shifts between gas molecules were set against all-electron ΔSCF in PySCF: F 1s was, on average over 9 shifts, 0.05 eV (3%) off, mostly too large; Ga 2p was, on average over 2 shifts, 0.08 eV (5%) too large; O 1s was, on average over 15 shifts, 0.02 eV (1%) off. In r²SCAN, a cell of twice the area moved six shifts in three clean stacks by up to 0.04 eV (4% of a shift of 1 eV), and a 4 × 4 mesh of k-points by up to 0.01. A shift between two layers includes this model's interface dipole. Its error can only be judged from the band offsets, which have the functional's own error too. In our DFT code's HSE06 its barrier for holes from GaN into amorphous SiO₂, at its (0001) face, is 1.16 eV (53%) under the median of 4 laboratories' measurements, which span 1.4 eV. In our DFT code's HSE06 its barrier for holes from GaN into amorphous SiO₂, at its (000-1) face, is 1.60 eV (60%) under the median of 2 laboratories' measurements, which span 1.1 eV. Over this study's defects the size checks average 0.02, 0.03 and 0.07 eV at charges 0, ±1 and ±2 (about 9, 3 and 6% of the initial-state changes), though far-reaching forms have none. At ±3 and ±4, where few have one, the correction for the defect's images averages 0.4 eV (25%). No higher charge has one, so those are the least sure. ", "conventions": "A shift is positive where the binding energy is higher, and counts from a layer's mean line in the clean stack: Ga 2p from that of the GaN and O 1s from that of the amorphous SiO₂. A mean line is that of the layer's regular inner atoms, with their mean initial state and the mean screening of up to three of them. A shift's initial-state part is that of the core's Kohn–Sham level in the ground state, and its final-state part is the rest, which comes from how the hole is screened. Each binding energy is calculated as a difference from the same line in a gas, and put on an absolute scale by the measured F 1s at 694.23 eV in HF (as given in Huang, J. Chem. Theory Comput., 20, 7990, 2024) and O 1s at 539.9 eV in H₂O (as given in Huang, J. Chem. Theory Comput., 20, 7990, 2024). A shift uses no measured value. The valence edge of GaN is its bulk's, at the layer's middle in the clean stack, in each functional's own bands, and a crystal's includes spin–orbit coupling. Its distance from this cell's last filled level is our DFT code's, with r²SCAN's for PBEsol. A measurement from the Fermi level is higher by that level's height over the edge. An IAO charge is an atom's charge in our DFT code's intrinsic atomic orbitals, in HSE06, without the hole. Atoms keep their numbers in the clean stack. A depth counts from the plane that divides two layers, which an interface's own atoms can lie on either side of. Interface 1 is the Ga face, (0001), of GaN under SiO₂. Interface 2 is the N face, (000-1), of GaN under SiO₂. Added atoms follow the last. A change is an atom's binding energy with the defect, less its own in the clean stack. Places in Å count from the defect's centre, with z across the layers.", "mean_lines_of_the_clean_stack": [{"line": "Ga 2p", "layer": "GaN", "inner_atoms": 45, "of_which_a_hole_counts_in_the_mean": 1, "shift_eV": "the zero", "Ga 2p binding energy from the valence edge of GaN, less that of gaseous GaCl₃ from the vacuum, eV": {"HSE06": -11.11, "r²SCAN": -10.52, "PBEsol": -10.16}, "standard_deviation_of_their_initial_state_shifts_in_PBEsol_eV": 0.11, "slope_of_the_layer's_initial_state_shifts_along_z_in_PBEsol_eV_per_nm": -0.02, "part of the line that is screening by the other layers, in the continuum model, eV": 0.05}, {"line": "O 1s", "layer": "amorphous SiO₂", "inner_atoms": 36, "of_which_a_hole_counts_in_the_mean": 3, "shift_eV": "the zero", "O 1s binding energy from the valence edge of GaN, eV": {"HSE06": 529.62, "r²SCAN": 530.25, "PBEsol": 530.56}, "standard_deviation_of_their_initial_state_shifts_in_PBEsol_eV": 0.16, "slope_of_the_layer's_initial_state_shifts_along_z_in_PBEsol_eV_per_nm": 0.08, "part of the line that is screening by the other layers, in the continuum model, eV": -0.13}], "the_same_atoms_in_the_clean_stack": [{"atom": "Ga141", "place": "0.7 Å into the GaN from interface 1", "bonds_angstrom": {"H155": 1.531, "N125": 1.94, "N123": 1.964, "N126": 1.987}, "iao_charge": 0.65, "Ga 2p shift, eV": {"HSE06": -0.6, "r²SCAN": -0.56, "PBEsol": -0.55}, "parts_of_PBEsol's_shift_eV": {"initial_state": -0.6, "final_state": 0.05}}, {"atom": "O219", "place": "2.5 Å into the amorphous SiO₂ from interface 1", "bonds_angstrom": {"Si197": 1.614, "Si178": 1.615}, "bond_angles_degrees": [172], "iao_charge": -0.93, "O 1s shift, eV": {"HSE06": -0.52, "r²SCAN": -0.53, "PBEsol": -0.53}, "parts_of_PBEsol's_shift_eV": {"initial_state": -0.25, "final_state": -0.28}}], "with_the_defect": [{"charge": "0", "net_spin_moment_mu_B": 0, "Fermi levels at which our DFT code's HSE06 has it lowest of the charges that stayed at the defect, in eV over the valence edge of GaN where that layer comes nearest, in a gap of 3.21 eV": [0.0, 3.21], "place": "at interface 1", "new_bonds_angstrom": {"Ga141–F267": 1.76}, "atoms_with_a_hole": [{"atom": "F267", "which": "added", "place": "0.9 Å into the amorphous SiO₂ from interface 1", "bonds_angstrom": {"Ga141": 1.76}, "iao_charge": -0.53, "F 1s binding energy from the valence edge of GaN, eV": {"HSE06": 681.19, "r²SCAN": 681.85, "PBEsol": 682.12}}, {"atom": "Ga141", "which": "bonded to the added F", "place": "0.9 Å into the GaN from interface 1", "bonds_angstrom": {"F267": 1.76, "N125": 1.905, "N123": 1.922, "N126": 1.941}, "iao_charge": 1.0, "Ga 2p shift, eV": {"HSE06": -0.26, "r²SCAN": -0.27, "PBEsol": -0.28}, "parts_of_PBEsol's_shift_eV": {"initial_state": -0.67, "final_state": 0.39}, "change_eV": {"HSE06": 0.34, "r²SCAN": 0.28, "PBEsol": 0.27}, "parts_of_PBEsol's_change_eV": {"initial_state": -0.07, "final_state": 0.34}}, {"atom": "O219", "which": "3.1 Å from the defect's centre", "place": "2.5 Å into the amorphous SiO₂ from interface 1", "bonds_angstrom": {"Si178": 1.611, "Si197": 1.611}, "bond_angles_degrees": [173], "iao_charge": -0.92, "O 1s shift, eV": {"HSE06": -0.67, "r²SCAN": -0.68, "PBEsol": -0.68}, "parts_of_PBEsol's_shift_eV": {"initial_state": -0.46, "final_state": -0.22}, "change_eV": {"HSE06": -0.15, "r²SCAN": -0.15, "PBEsol": -0.15}, "parts_of_PBEsol's_change_eV": {"initial_state": -0.21, "final_state": 0.06}}], "near_atoms_angstrom": {"Ga141": [0.14, 0.07, -0.87], "F267": [-0.14, -0.07, 0.87], "N123": [-1.55, -0.42, -1.62], "N125": [1.48, -1.19, -1.39], "N126": [0.62, 1.87, -1.4], "O152": [-2.67, -0.89, 0.54], "Ga149": [-2.9, 0.65, -0.79], "O154": [-0.21, 2.85, 1.17], "Ga148": [-2.14, -2.1, -0.87], "O219": [1.5, 1.18, 2.5], "Ga138": [0.96, -2.95, -0.68], "Ga142": [-0.66, 3.1, -0.55], "Ga143": [3.16, -0.67, -0.51], "H156": [0.99, -3.01, 0.85], "O259": [1.11, -1.46, 2.9], "Si197": [2.2, -0.26, 2.66], "Ga110": [1.47, -1.18, -3.32], "Ga111": [0.58, 1.86, -3.36], "N96": [0.17, 0.1, -4.04]}, "PBEsol's initial-state changes of the near atoms' lines, with no hole, eV": {"Ga141 2p": -0.07, "N123 1s": 0.08, "N125 1s": 0.11, "N126 1s": 0.12, "O152 1s": -0.04, "Ga149 2p": -0.01, "O154 1s": -0.07, "Ga148 2p": 0.03, "O219 1s": -0.21, "Ga138 2p": 0.02, "Ga142 2p": 0.03, "Ga143 2p": 0.01, "O259 1s": -0.17, "Si197 2p": -0.12, "Ga110 2p": 0.07, "Ga111 2p": 0.07, "N96 1s": 0.07}}], "agreement_of_the_functionals_on_the_changes": {"margin": 0.1, "all methods": {"on_each_atom's_sign": {"agree": 2, "disagree": 0}, "on_each_pair's_order": {"agree": 1, "disagree": 0}}, "r²SCAN against HSE06": {"on_each_atom's_sign": {"agree": 2, "disagree": 0}, "on_each_pair's_order": {"agree": 1, "disagree": 0}, "mean_difference": -0.03, "mean_absolute_difference_as_percent_of_the_mean_size": 12.2, "mean_absolute_difference_in_changes_between_atoms_as_percent_of_their_mean_size": 12.2}, "PBEsol against HSE06": {"on_each_atom's_sign": {"agree": 2, "disagree": 0}, "on_each_pair's_order": {"agree": 1, "disagree": 0}, "mean_difference": -0.035, "mean_absolute_difference_as_percent_of_the_mean_size": 14.3, "mean_absolute_difference_in_changes_between_atoms_as_percent_of_their_mean_size": 14.3}}, "median minutes for one hole on 32 CPUs, with each functional starting from the last one's orbitals": {"PBEsol": 5.6, "r²SCAN": 5.6, "HSE06": 48.7}, "run_times": ["single points of the ground state in VASP, in PBEsol, then r²SCAN, then HSE06, 2 runs (266 atoms): 3,764 to 4,218 s each on 32 vCPUs (Intel Xeon).", "single points with a core hole in VASP, in PBEsol, then r²SCAN, then HSE06, 9 runs (266 atoms): 2,601 to 4,749 s each on 32 vCPUs (AMD EPYC, Intel Xeon)."]}